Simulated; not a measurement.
{"formula": "DyAuGe", "space_group": "P6_3mc", "property": "Seebeck coefficient against doping and temperature", "of": {"carriers": "holes"}, "method": {"name": "Boltzmann equation at a constant relaxation time, on r²SCAN's bands with spin–orbit coupling", "program": "VASP 6.6.1 and BoltzTraP2 26.3.1", "known_error": "In our tests on six undoped semimetals at 300 K, it had the wrong sign in four, and missed the measured coefficients by 9 to 177 μV/K. In later tests with our DFT code on ScAs and WSi₂, whose bands overlap by over 1 eV, it had the right signs, and missed their small coefficients by up to 7 μV/K. Our only test on a doped crystal whose bands overlap by over 0.1 eV in r²SCAN was Cu₃SbSe₄, which is really a semiconductor, and there it missed measured coefficients by up to 340 μV/K."}, "notes": ["The bands are VASP's, with its own PAW files, since our DFT code can't give spin–orbit coupling with the PAW files that we made to hold 4f in the core. So their gap without the coupling can differ from the ground state's.", "BoltzTraP2 interpolated the bands from 704 k-points that symmetry leaves distinct, and misses further points near the edges by about 2 meV.", "Each mass is that of one parabolic band with as many holes and the same conductivity or Seebeck coefficient. Those are of the holes alone, and count the undoped crystal's own among them.", "The values without an axis are for grains of all orientations side by side.", "While one sign of carrier conducts, the coefficient depends on how the relaxation time changes with energy, and not on its length. The second set of values has scattering in proportion to the density of states, which in doped crystals missed measurements by more, nearly always falling short, and sometimes had the wrong sign. Among undoped semimetals it had the measured sign in CoSi, NbP, NbAs, TaAs and ScAs, but on r²SCAN's bands not in Fe₂VAl.", "Doping only moves the Fermi level in the static crystal's bands, which is crude at 10²¹ per cm³. Phonon drag and polarons are left out, and whether the crystal can be so doped or so heated isn't calculated.", "The remaining notes are on the crystal's structure and ground state.", "Dy is calculated as trivalent, with its 4f electrons held in the core, so their moment and levels are left out. Its PAW file is pslibrary's, regenerated with an added f projector that was set by agreement with VASP.", "The ground state's values with spin–orbit coupling are our DFT code's without it, plus the changes that VASP finds in r²SCAN, since our DFT code can't add it with our PAW files that hold 4f electrons in the core."], "caution": "Some of these results are doubtful; see the notes after them.", "structure": {"cell": {"a": 4.423, "c": 7.336}, "sites": [["Dy", "2a", 0, 0, 0], ["Au", "2b", "1/3", "2/3", 0.2115], ["Ge", "2b", "1/3", "2/3", 0.792]], "relaxed_in": "r²SCAN", "starting_structure": "a calculated one from the Materials Project"}, "values": {"net_doping_per_cm3": [1e+18, 1e+19, 1e+20, 1e+21], "seebeck_coefficient_microvolt_per_K": {"300 K": [-33, -31, -13, 16], "600 K": [-27, -25, -10, 32], "900 K": [-16, -15, -4, 47]}, "seebeck_coefficient_with_scattering_by_density_of_states_microvolt_per_K": {"300 K": [99, 96, 68, -3], "600 K": [56, 55, 42, -4], "900 K": [42, 41, 34, -3]}, "seebeck_coefficient_by_axis_microvolt_per_K": {"a": {"300 K": [-30, -29, -11, 14], "600 K": [-22, -21, -7, 28], "900 K": [-11, -10, 0, 41]}, "c": {"300 K": [-44, -43, -20, 22], "600 K": [-51, -48, -24, 45], "900 K": [-41, -39, -19, 65]}}, "conductivity_over_relaxation_time_1e18_per_ohm_m_s": {"300 K": [26, 26, 25, 64], "600 K": [31, 31, 31, 64], "900 K": [37, 37, 37, 64]}, "conductivity_over_relaxation_time_by_axis_1e18_per_ohm_m_s": {"a": {"300 K": [33, 33, 32, 75], "600 K": [39, 39, 38, 74], "900 K": [45, 45, 45, 74]}, "c": {"300 K": [12, 12, 11, 44], "600 K": [15, 15, 15, 44], "900 K": [20, 20, 20, 44]}}, "undoped_seebeck_coefficient_microvolt_per_K": {"300 K": -33, "600 K": -27, "900 K": -16}, "undoped_seebeck_coefficient_with_scattering_by_density_of_states_microvolt_per_K": {"300 K": 99, "600 K": 57, "900 K": 42}, "undoped_seebeck_coefficient_by_axis_microvolt_per_K": {"a": {"300 K": -31, "600 K": -22, "900 K": -11}, "c": {"300 K": -45, "600 K": -51, "900 K": -41}}, "undoped_conductivity_over_relaxation_time_1e18_per_ohm_m_s": {"300 K": 26, "600 K": 31, "900 K": 37}, "undoped_conductivity_over_relaxation_time_by_axis_1e18_per_ohm_m_s": {"a": {"300 K": 33, "600 K": 39, "900 K": 45}, "c": {"300 K": 12, "600 K": 15, "900 K": 20}}, "undoped_carriers_of_each_sign_per_cm3": {"300 K": 1.6e+20, "600 K": 2.2e+20, "900 K": 3.1e+20}, "fermi_level_below_the_valence_band_top_eV": {"300 K": [0.41, 0.41, 0.43, 0.86], "600 K": [0.46, 0.46, 0.48, 0.85], "900 K": [0.51, 0.51, 0.53, 0.84]}, "conductivity_mass_in_electron_masses": {"300 K": [0.22, 0.22, 0.23, 0.44], "600 K": [0.26, 0.26, 0.27, 0.44], "900 K": [0.3, 0.3, 0.3, 0.44]}, "seebeck_mass_in_electron_masses": {"300 K": [0.24, 0.24, 0.25, 0.52], "600 K": [0.27, 0.27, 0.28, 0.54], "900 K": [0.32, 0.32, 0.33, 0.54]}, "highest_power_factor_over_relaxation_time_1e10_W_per_m_K2_s": {"300 K": 1.6, "600 K": 6.6, "900 K": 14}, "doping_at_that_power_factor_per_cm3": {"300 K": 1e+21, "600 K": 1e+21, "900 K": 1e+21}, "seebeck_coefficient_at_that_power_factor_microvolt_per_K": {"300 K": 16, "600 K": 32, "900 K": 47}, "overlap_of_these_bands_eV": 0.41}, "ground_state": {"method": "r²SCAN", "program": "our DFT code", "energy_above_hull_meV_per_atom": 0, "magnetic_order_without_4f_moments": "none"}, "notes_on_the_results": {"notes": ["The undoped crystal's own electrons and holes change the coefficient by 10 μV/K or more up to 10²⁰ per cm³ at 300 K, up to 10²⁰ at 600 K and up to 10²⁰ at 900 K, and the second set's often at heavier doping and lower temperature too. Those values, of which some even have their sign reversed, hang on the overlap, and on giving electrons and holes the same relaxation time. r²SCAN can close a real gap. In our DFT code and without spin–orbit coupling, HSE06 gives these bands no gap.", "The bands have an overlap of 0.41 eV, against an overlap of 0.42 eV without spin–orbit coupling. A narrow gap or an overlap can change much with the method, and these results with it. The 4f electrons of Dy are held in the core. That leaves out their moments, which would scatter the carriers, and their levels, which may lie in the gap and trap them.", "Within 0.3 eV of their top, the valence bands have maxima at a point near k = (0.03, 0, 0) (one valley, in one spin–orbit branch) and at Γ (one valley, 0.04 eV lower). Here k is in the reciprocal axes of the conventional cell. Valleys with a barrier of under 15 meV between them count as one. Where the coupling parts the spins, a valley that is named for a point may lie beside it.", "If the real crystal has a gap, even HSE06 may leave it too narrow or closed, since the structure was relaxed without one, which can move the bonds that set it.", "The undoped values hang on the overlap, and the coefficient above all on the assumption that electrons and holes have the same relaxation time. At 300, 600 and 900 K the two sets disagree even in its sign, so the bands alone don't settle it.", "The highest power factor is sought among the dopings of 10¹⁷ to 10²¹ per cm³ that give the coefficient the carriers' own sign, and leave the Fermi level within 0.5 eV of the overlap. At 300, 600 and 900 K it is still rising at one of those limits. At 300, 600 and 900 K its coefficient is under 100 μV/K in size, so the carriers' own conduction of heat would leave a poor thermoelectric.", "The remaining notes are on the crystal's structure and ground state.", "Learned potentials relaxed some other structures of this formula and put them higher, and DFT didn't calculate them, so one may still be lower."]}, "run_times": {"this_property": ["VASP, r²SCAN single point, 2 runs (6 atoms): 27 s (48 k-points, light settings) and 3.2 min (486 k-points) on 4 vCPUs (Intel Xeon).", "VASP, r²SCAN single point with band energies, 2 runs (6 atoms, 486 k-points): 98 s (bands at 14 k-points) and 7.7 min (bands at 383 k-points) on 16 vCPUs (AMD EPYC).", "VASP, r²SCAN+SOC single point with band energies, 4 runs (6 atoms, 600 k-points): from 25 min (bands at 36 k-points) to 51 min (bands at 202 k-points) on 16 vCPUs, summing to 2.7 h.", "BoltzTraP2, band interpolation and Boltzmann transport (6 atoms, 20 bands, 704 irreducible k-points): 34 s on 4 vCPUs (Intel Xeon).", "BoltzTraP2, band interpolation and search for valleys (6 atoms, 20 bands, 704 irreducible k-points): 30 s on 4 vCPUs (Intel Xeon).", "Together these used 46 vCPU-hours."]}}